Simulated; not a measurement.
{"material": "amorphous SiO₂/largely crystalline HfO₂ with an oxide layer of 50% Sr and 50% V", "family": "dipole layers between amorphous silica and largely crystalline hafnia", "design": {"dopant": "V", "codopant": "Sr", "share": 50}, "added_cations_1e14_per_cm2": {"Sr": 3.63, "V": 3.63}, "method": "Learned potentials made this structure. NEP89 quenched the two films, and PET-MAD relaxed them, and then, with every mass set to 25 u, melted the middle of the stack at 5000 K, held it at 3200 K for 4.5 ps, cooled it to 1400 K in 9 ps and then to 100 K, and relaxed it. r²SCAN at 500 eV (PAW, Γ point, dipole correction) then relaxed it for up to 12 steps, towards 0.12 eV/Å. Atoms tagged 0 stayed where the potentials put them, and those tagged 2 moved as one body. The undoped stacks' and crystalline oxides' values were calculated beforehand in the DFT code, with the same PAW files. A threshold shift is the vacuum step of a blank, which is the same stack with a layer of HfO₂, less this stack's.", "check_against_measurements": "This method missed its check: for six elements, differences between mean shifts were 0.32 V off, where 0.25 was allowed and predicting no change gives 0.44. That supports a large change's direction, and not its size. The other quantities are unchecked. Measured with Sr alone, in other stacks: the most negative of five caps of unknown dose (Kirsch et al., Applied Physics Letters, 2008), whose shifts were 0.25 to 0.6 V in size (Sivasubramani et al., VLSI Symposium 2007). No measured shift was compared for V.", "limits": "There is no silicon channel, gate metal or fixed charge, and the layer was put at the interface by hand. The potentials have no explicit long-range electrostatics. PET-MAD's energies favour large dipoles more than r²SCAN's do, so it probably exaggerates differences between layers. The slab's free faces can set its gap. The melt's height is fixed by an assumed volume for each oxide, which the added thickness mostly repeats.", "note": "This is one small glass. Its step scatters from glass to glass by 0.6 to 1.2 V, depending on the layer, so only the mean of many is a prediction. A state's shares are as the DFT code divides it among the atoms, and another division would give other shares.", "zero_of_the_shifts": "The blank only adds HfO₂ to HfO₂, which should shift nothing, yet its vacuum step lies 0.26 ± 0.05 V from that of the stack with no layer, for an unknown cause. So the zero of these shifts is unsure by about that much, and those from the blank were mostly more negative than the measured ones.", "threshold_shift_of_all_cells_V": {"mean": -0.648, "standard_error": 0.08, "cells": 126, "mean_from_the_stack_with_no_layer": -0.387}, "r2SCAN": {"vacuum_step_hafnia_less_silica_eV": 0.579, "slab_gap_eV": 2.647, "highest_filled_state_shares": {"O": 0.95, "Si": 0.0, "Hf": 0.05, "Sr": 0.0, "V": 0.0}, "lowest_empty_state_shares": {"O": 0.27, "Si": 0.01, "Hf": 0.01, "Sr": 0.0, "V": 0.71}, "threshold_shift_V": -1.681, "largest_force_left_eV_per_angstrom": 0.088, "dopants": {"Sr": {"effective_coordination_number": 5.26, "oxygen_bond_angstrom": 2.531, "share_of_its_oxygens_on_Si": 0.33, "share_of_its_oxygens_on_Hf": 0.39}, "V": {"effective_coordination_number": 3.75, "oxygen_bond_angstrom": 1.723, "share_of_its_oxygens_on_Si": 0.2, "share_of_its_oxygens_on_Hf": 0.47}}, "Si_O_Si_bridges": 45, "oxygens_on_one_Si": 6, "O_O_bonds": 0}, "structure_from_the_learned_potentials": {"cell_angstrom": [10.5, 10.5, 29.0], "elements": "O Si O Si O O Si Si O Si O Si O O O O Si O O O O Si Si O O O Si O O O O O Si O O O O Si O O O O Si O O Si Si Si O O O Si O O Si O O O O O O Si Si O O O O O Si Si Si Si O O O O O Hf O Hf O Hf O O O O Hf O O O Hf O O O Hf Hf O O O O O Hf O O O Hf O O O O O Hf Hf Hf Hf Hf Hf O O Hf O O O O Hf Hf O Hf O O Hf O Hf O O O O Hf Hf Hf O O O O Sr Sr O O V O Sr O O O O O V O O V O Sr V O O O", "tags": "1100011110000011101010000110011010101000100101000000110010011111111111001212111211112212122112111112212212221221121221222122121222221111221212111111111111111111111111", "positions_angstrom": [[7.083, 9.946, 15.228], [6.844, 2.543, 10.958], [5.775, 4.204, 5.263], [0.482, 7.724, 5.907], [7.397, 4.171, 7.273], [2.742, 3.717, 9.675], [5.567, 10.353, 10.624], [3.578, 8.895, 12.161], [6.177, 3.776, 11.72], [7.151, 4.893, 5.826], [1.87, 5.605, 8.142], [2.647, 4.184, 8.152], [4.549, 8.046, 6.164], [10.038, 4.964, 7.138], [6.88, 2.671, 9.34], [7.622, 5.33, 9.923], [6.294, 6.209, 9.517], [0.224, 9.252, 5.362], [7.626, 7.562, 9.401], [6.677, 8.81, 7.277], [5.883, 1.276, 11.28], [1.114, 0.074, 5.815], [10.056, 5.0, 5.507], [2.691, 8.866, 8.068], [0.391, 0.531, 7.183], [0.241, 3.209, 10.554], [1.783, 3.581, 10.986], [0.072, 7.45, 7.482], [1.223, 1.496, 5.034], [10.13, 6.142, 9.631], [0.184, 0.897, 11.852], [8.544, 4.627, 5.002], [2.95, 9.536, 9.506], [0.797, 4.043, 5.026], [2.702, 10.27, 12.439], [3.434, 2.932, 5.318], [6.91, 9.97, 9.777], [5.918, 7.465, 6.796], [4.088, 4.281, 7.417], [10.306, 6.548, 5.024], [3.361, 7.814, 13.27], [8.363, 1.619, 7.368], [0.286, 5.98, 8.163], [2.386, 2.212, 11.718], [2.669, 10.062, 5.868], [8.249, 6.369, 13.314], [9.507, 0.617, 7.99], [7.537, 9.067, 8.623], [5.611, 6.534, 8.088], [2.092, 7.518, 5.855], [8.942, 9.605, 8.095], [4.738, 3.371, 6.22], [8.373, 2.283, 11.466], [9.67, 1.123, 9.487], [7.131, 2.637, 7.758], [1.788, 3.089, 7.28], [9.604, 5.427, 13.219], [5.706, 2.26, 6.991], [6.842, 6.506, 5.858], [6.778, 6.213, 12.629], [4.39, 10.304, 9.5], [9.828, 1.901, 10.876], [5.571, 5.22, 12.19], [5.213, 5.982, 10.667], [1.846, 4.748, 12.024], [2.951, 8.396, 10.684], [5.129, 9.326, 11.8], [1.863, 0.155, 9.973], [1.775, 0.708, 11.522], [8.709, 6.511, 10.295], [1.808, 2.898, 5.642], [3.081, 8.616, 6.502], [2.234, 2.646, 19.718], [2.033, 8.973, 23.994], [8.486, 7.734, 14.23], [5.533, 8.97, 23.99], [9.068, 0.154, 20.316], [0.244, 6.838, 19.834], [5.422, 7.791, 19.529], [3.784, 2.573, 23.556], [3.803, 5.29, 18.358], [3.981, 1.356, 19.813], [6.204, 6.82, 15.957], [4.447, 5.062, 13.29], [3.786, 4.043, 22.165], [7.286, 4.041, 22.174], [5.57, 4.054, 18.672], [2.042, 6.53, 23.938], [4.394, 1.794, 15.231], [0.283, 4.045, 22.177], [7.283, 2.568, 23.56], [0.21, 8.279, 18.428], [9.033, 5.476, 20.283], [9.033, 6.529, 23.945], [3.843, 6.63, 19.902], [0.311, 1.641, 19.865], [3.4, 0.22, 18.099], [1.612, 0.873, 15.378], [2.036, 0.144, 20.341], [2.037, 3.721, 23.986], [7.288, 1.316, 21.974], [3.145, 1.662, 16.606], [3.792, 6.571, 21.98], [0.276, 1.32, 21.979], [2.282, 7.883, 19.743], [5.536, 5.16, 22.462], [0.281, 9.291, 22.18], [7.286, 6.569, 21.983], [4.506, 2.438, 18.014], [3.782, 9.291, 22.173], [9.032, 3.72, 23.994], [9.066, 4.184, 18.658], [1.896, 4.212, 18.464], [3.785, 7.822, 23.566], [1.869, 9.477, 18.602], [0.283, 7.824, 23.573], [9.034, 5.161, 22.47], [8.74, 8.016, 19.851], [5.535, 1.277, 23.926], [7.284, 7.821, 23.57], [3.782, 1.316, 21.974], [0.299, 0.299, 18.353], [7.286, 9.288, 22.175], [5.535, 6.527, 23.939], [9.064, 9.567, 18.51], [0.282, 2.573, 23.564], [5.567, 0.199, 20.338], [5.534, 10.405, 22.457], [0.286, 6.572, 21.988], [9.032, 8.972, 23.998], [2.032, 10.408, 22.462], [5.531, 3.719, 23.986], [7.121, 6.874, 19.88], [7.868, 5.306, 14.671], [9.038, 2.688, 20.152], [0.316, 5.523, 18.371], [2.032, 1.281, 23.93], [9.032, 10.408, 22.463], [7.303, 1.502, 19.854], [2.037, 5.162, 22.464], [1.987, 5.419, 20.333], [9.03, 1.278, 23.937], [0.923, 5.482, 15.022], [5.558, 2.727, 20.198], [0.994, 6.866, 12.721], [3.929, 6.552, 15.172], [0.837, 9.029, 14.045], [5.572, 5.355, 20.356], [9.89, 4.722, 14.959], [7.557, 0.384, 18.186], [6.601, 1.681, 16.244], [1.997, 8.932, 16.513], [8.004, 8.257, 17.162], [2.386, 3.505, 16.634], [7.333, 3.023, 18.34], [5.923, 4.248, 16.4], [0.933, 9.792, 15.47], [10.206, 3.181, 14.632], [0.184, 3.022, 18.325], [7.082, 5.464, 16.297], [9.687, 9.812, 16.064], [2.498, 3.418, 14.032], [8.231, 8.854, 15.595], [8.948, 4.703, 16.625], [7.185, 5.604, 18.26], [8.916, 7.133, 11.727]]}, "structure_after_r2SCAN": {"cell_angstrom": [10.5, 10.5, 29.0], "elements": "O Si O Si O O Si Si O Si O Si O O O O Si O O O O Si Si O O O Si O O O O O Si O O O O Si O O O O Si O O Si Si Si O O O Si O O Si O O O O O O Si Si O O O O O Si Si Si Si O O O O O Hf O Hf O Hf O O O O Hf O O O Hf O O O Hf Hf O O O O O Hf O O O Hf O O O O O Hf Hf Hf Hf Hf Hf O O Hf O O O O Hf Hf O Hf O O Hf O Hf O O O O Hf Hf Hf O O O O Sr Sr O O V O Sr O O O O O V O O V O Sr V O O O", "tags": "1100011110000011101010000110011010101000100101000000110010011111111111001212111211112212122112111112212212221221121221222122121222221111221212111111111111111111111111", "positions_angstrom": [[7.42, 9.551, 15.216], [6.896, 2.54, 10.959], [5.775, 4.204, 5.263], [0.482, 7.724, 5.907], [7.397, 4.171, 7.273], [2.784, 3.655, 9.637], [5.599, 10.374, 10.612], [3.686, 8.863, 12.13], [6.25, 3.788, 11.702], [7.151, 4.893, 5.826], [1.87, 5.605, 8.142], [2.647, 4.184, 8.152], [4.549, 8.046, 6.164], [10.038, 4.964, 7.138], [6.905, 2.67, 9.337], [7.651, 5.332, 9.873], [6.322, 6.232, 9.519], [0.224, 9.252, 5.362], [7.632, 7.572, 9.41], [6.677, 8.81, 7.277], [5.918, 1.288, 11.282], [1.114, 0.074, 5.815], [10.056, 5.0, 5.507], [2.691, 8.866, 8.068], [0.391, 0.531, 7.183], [0.313, 3.187, 10.577], [1.869, 3.534, 10.981], [0.072, 7.45, 7.482], [1.223, 1.496, 5.034], [10.151, 6.123, 9.621], [0.239, 0.861, 11.845], [8.544, 4.627, 5.002], [2.988, 9.521, 9.508], [0.797, 4.043, 5.026], [2.814, 10.241, 12.39], [3.434, 2.932, 5.318], [6.929, 10.008, 9.742], [5.918, 7.465, 6.796], [4.088, 4.281, 7.417], [10.306, 6.548, 5.024], [3.522, 7.776, 13.232], [8.363, 1.619, 7.368], [0.286, 5.98, 8.163], [2.462, 2.158, 11.688], [2.669, 10.062, 5.868], [8.489, 6.169, 13.234], [9.507, 0.617, 7.99], [7.537, 9.067, 8.623], [5.611, 6.534, 8.088], [2.092, 7.518, 5.855], [8.942, 9.605, 8.095], [4.738, 3.371, 6.22], [8.423, 2.26, 11.458], [9.706, 1.131, 9.479], [7.131, 2.637, 7.758], [1.788, 3.089, 7.28], [9.823, 5.221, 12.946], [5.706, 2.26, 6.991], [6.842, 6.506, 5.858], [6.948, 6.158, 12.667], [4.412, 10.321, 9.495], [9.89, 1.885, 10.886], [5.696, 5.236, 12.224], [5.301, 6.028, 10.719], [2.057, 4.724, 11.96], [3.046, 8.361, 10.657], [5.229, 9.303, 11.76], [1.871, 0.1, 9.975], [1.83, 0.666, 11.523], [8.739, 6.492, 10.289], [1.808, 2.898, 5.642], [3.081, 8.616, 6.502], [2.803, 2.302, 19.522], [2.618, 8.637, 23.808], [8.925, 7.416, 14.24], [6.118, 8.635, 23.804], [9.664, -0.161, 20.14], [0.804, 6.497, 19.648], [6.004, 7.463, 19.364], [4.369, 2.237, 23.37], [4.368, 4.964, 18.192], [4.553, 0.99, 19.624], [6.587, 6.495, 15.862], [4.597, 5.086, 13.342], [4.371, 3.707, 21.98], [7.87, 3.706, 21.988], [6.113, 3.718, 18.515], [2.627, 6.194, 23.753], [4.887, 1.412, 15.04], [0.868, 3.71, 21.992], [7.868, 2.233, 23.375], [0.766, 7.958, 18.263], [9.602, 5.136, 20.074], [9.618, 6.193, 23.76], [4.435, 6.307, 19.732], [0.88, 1.318, 19.681], [3.958, -0.134, 17.864], [1.989, 0.64, 15.347], [2.62, -0.202, 20.144], [2.622, 3.386, 23.8], [7.872, 0.98, 21.789], [3.673, 1.379, 16.434], [4.376, 6.235, 21.794], [0.86, 0.984, 21.794], [2.88, 7.539, 19.496], [6.121, 4.824, 22.276], [0.866, 8.955, 21.995], [7.871, 6.233, 21.798], [5.053, 2.09, 17.834], [4.367, 8.955, 21.988], [9.616, 3.384, 23.808], [9.629, 3.844, 18.452], [2.456, 3.9, 18.315], [4.37, 7.486, 23.381], [2.43, 9.159, 18.422], [0.868, 7.488, 23.388], [9.618, 4.825, 22.284], [9.331, 7.681, 19.729], [6.119, 0.941, 23.74], [7.868, 7.485, 23.384], [4.367, 0.98, 21.789], [0.871, -0.023, 18.161], [7.87, 8.952, 21.99], [6.12, 6.191, 23.754], [9.622, 9.242, 18.384], [0.867, 2.237, 23.378], [6.143, -0.138, 20.142], [6.119, 10.069, 22.271], [0.87, 6.236, 21.803], [9.616, 8.636, 23.812], [2.617, 10.072, 22.277], [6.116, 3.383, 23.801], [7.706, 6.547, 19.703], [8.196, 4.993, 14.488], [9.612, 2.373, 19.955], [0.874, 5.203, 18.159], [2.616, 0.945, 23.745], [9.616, 10.073, 22.278], [7.866, 1.187, 19.68], [2.621, 4.826, 22.278], [2.548, 5.089, 20.143], [9.614, 0.942, 23.751], [1.16, 5.341, 14.812], [6.105, 2.387, 20.02], [1.178, 6.791, 12.706], [4.228, 6.7, 15.212], [1.059, 8.967, 13.933], [6.159, 5.025, 20.176], [10.191, 4.479, 14.688], [8.126, 0.066, 18.03], [7.094, 1.346, 16.098], [2.454, 8.61, 16.279], [8.429, 7.886, 17.155], [2.942, 3.252, 16.453], [7.885, 2.698, 18.168], [6.405, 3.891, 16.281], [1.303, 9.579, 15.412], [10.644, 2.976, 14.296], [0.752, 2.7, 18.135], [7.498, 5.148, 16.174], [10.059, 9.504, 16.056], [2.804, 3.403, 13.988], [8.614, 8.518, 15.599], [9.389, 4.376, 16.388], [7.715, 5.273, 18.077], [8.987, 7.103, 11.709]]}, "run_times": ["melt and quench of 2 cells with the learned potential PET-MAD, 64 runs (166 atoms): 2,007 to 5,670 s each on 4 vCPUs (AMD EPYC, Intel Xeon).", "r²SCAN relaxation, 128 runs (166 atoms): 115 to 1,144 s each on 16 vCPUs (AMD EPYC, Intel Xeon).", "HSE06 single point, 4 runs (166 atoms): 723 to 1,045 s each on 16 vCPUs (AMD EPYC, Intel Xeon)."]}